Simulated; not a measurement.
{"formula": "Hf3N4", "space_group": "C2/m", "property": "point defect", "of": {"defect": "Hf vacancy", "site": ["Hf", "2a", 0, 0, 0]}, "method": {"name": "HSE06 supercell at one k-point, with the atoms held where r²SCAN left them after a search in PBEsol, and corrected for its size", "program": "VASP 6.6.1, with our DFT code for the band gap and the permittivities, and pydefect 0.10.1 for the correction"}, "notes": ["VASP then ran HSE06 on six of the defect's structures and on the perfect cell, with the atoms held. Those are the states that were stable in r²SCAN or might become so, and the hybrid hasn't tested any other charge. The valence-band top is the perfect cell's highest level, moved by r²SCAN's step from its k-point to the true top, and the gap of 1.9 eV is HSE06's by our DFT code. These values leave out spin–orbit coupling, which hardly changes the ground state's gap.", "At a charge of −2 or above, the vacancy's holes can bond the anions around it in many ways. So further starting structures brought those anions together, or moved one towards the empty site. The most promising new structures, if any, were also relaxed in r²SCAN, and count where it finds them clearly lower. A still lower one isn't ruled out.", "Only the nearest neighbours are listed, so longer bonds may be left out.", "The remaining notes are on the crystal's structure and ground state.", "The gap in r²SCAN is typically 20 to 30% too narrow, by our tests."], "caution": "Some of these results are doubtful; see the notes after them.", "structure": {"cell": {"a": 10.579, "b": 3.201, "c": 5.631, "beta": 105.48}, "sites": [["Hf", "2a", 0, 0, 0], ["Hf", "4i", 0.2272, 0, 0.7262], ["N", "4i", 0.1547, 0, 0.3401], ["N", "4i", 0.3799, 0, 0.1098]], "relaxed_in": "r²SCAN", "starting_structure": "a calculated one from the Open Quantum Materials Database"}, "values": {"host_band_gap_eV": 1.89, "stable_charges": null, "transition_levels": [{"charges": "+2/+1", "above_valence_band_eV": null, "below_conduction_band_eV": null}, {"charges": "+1/-4", "above_valence_band_eV": null, "below_conduction_band_eV": null}]}, "ground_state": {"method": "r²SCAN", "program": "our DFT code", "energy_above_hull_meV_per_atom": 0, "magnetic_order": "none"}, "notes_on_the_results": {"notes": ["Charges from +2 to −4 were calculated, in a supercell of 63 atoms whose images lie 9.6 Å apart. There, at one mean-value k-point, away from Γ, VASP relaxed 48 defect structures with PBEsol, and then, with r²SCAN, the best at each charge that the defect held. A relaxation stops, often at its first step in the second functional, once it is predicted to gain under 4 meV more in the first or 8 meV in the second, and that gain is counted. One that runs out of steps may have up to 50 meV left. The size correction (after Kumagai and Oba) uses a static permittivity of 31 to 64 by axis. Of two sites it is on the one that is lowest at a charge of −4, by 0.32 eV in PBEsol. Its other charges were started only there, and on another site its levels may differ.", "The study in r²SCAN has these doubts. The closed shell at a charge of 0 came out unstable beside a stable open one, from whose structure it wasn't started. So a lower form or spin of it may have been missed, and its energy and levels aren't settled. That charge may be the lowest in mid-gap, so the energy there isn't settled. A charge of −3 may be stable too, since there is only a bound on its energy. The hybrid ran only on its structures, so a level beside a charge of 0 isn't settled here either.", "As the Fermi level rises through the gap, the defect's charge seems to go from +2 to +1, then −4. (+2/+1) isn't settled, and came out 0.32 eV above the valence-band top and 1.57 eV below the conduction-band bottom. (+1/−4) isn't settled: at a charge of −3, its hole might trap itself in so polar a crystal, and no distortion that would trap it was calculated. Whatever that state's energy, the charges −2 and −4 cross 0.19 eV above the valence-band top and 1.69 eV below the conduction-band bottom. The charge of +1 may not be stable at all, since the state at a charge of −3 may lie lower.", "Counting from the valence-band top, the study from r²SCAN's energies, in the same gap, has (+2/+1) at 0.17 eV; (+1/−4) unsettled at 0.96 eV. Not all of that study's levels are settled.", "At a charge of −4, its 6 nearest N (at first 2.16 to 2.23 Å away) move about 0.15 Å outwards. At a charge of +1, with one unpaired electron and 67% of the atoms' spin on two N, one N atom nearby moves 1.8 Å, and then has 1 N at 1.17 Å. At a charge of +2, one N atom nearby moves 1.8 Å, and then has 2 N at 1.33 to 1.38 Å.", "At a charge of +2, HSE06 leaves a force of 1.5 eV/Å, net of any in the perfect cell, on an atom, so that state might gain up to some tenths of an eV by relaxing.", "These further numbers aren't settled. By HSE06's own states, at +2, +1, 0, −1, −2 and −4, (+1/−4) lies 0.84 eV below the conduction-band bottom."], "on_the_method": {"known_error": "This sort of defect wasn't checked systematically, but donors' levels deeper than 0.1 eV were 0.3 eV from measured ones on average, and anion vacancies' 0.5 eV."}}, "run_times": {"this_property": ["Our DFT code, r²SCAN single point (7 atoms, 108 k-points): 7 s on 4 vCPUs (Intel Xeon).", "Our DFT code, HSE06 single point with band energies (7 atoms, 196 k-points, bands at 4 k-points): 2.3 min on 16 vCPUs (Intel Xeon).", "Our DFT code, r²SCAN single point with band energies (7 atoms, 225 k-points, bands at 4 k-points): 10 s on 4 vCPUs (Intel Xeon).", "Our DFT code, r²SCAN DFPT Γ-point phonons, permittivity and Born charges with their ground state (7 atoms, 240 k-points, further k-points of its own for the field's response): 59 s on 16 vCPUs (AMD EPYC).", "pydefect, finite-size charge corrections, 51 runs: 2 to 4 s each on 4 vCPUs, summing to 2.1 min.", "Its runs, timed or not, include those on the perfect crystal, and the semilocal search for the defect's structures."]}}